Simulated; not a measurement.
{"formula": "RuP3", "space_group": "P-1", "property": "surface energy and band edges", "of": {"face": "(0 1 0)", "terminations": ["P, with P at 0.12 Å and Ru at 0.27 Å beneath it as cut", "P, with RuP at 0.78 Å beneath it as cut"]}, "method": {"name": "r²SCAN on a slab, with HSE06 for the band edges that are marked so", "program": "dft", "known_error": "We haven't tested such a face's values against measurement."}, "notes": ["The surface stress is rough: in our test on one face of a metal, it went from 0.8 to 1.9 N/m with the mesh and the thickness.", "The cut breaks 8.9 Ru–P (2.29 to 2.42 Å) and 6.7 P–P (2.18 to 2.20 Å) bonds per nm², for the two new faces together.", "The slab's two sides differ, so its energy and stress are their means, and any pair of numbers is in the order of the terminations.", "The slab is bare and stoichiometric. A learned potential (PET-OMat) chose its cut and starting positions, from which r²SCAN relaxed it, with its middle held. A reconstruction may have been missed.", "The remaining notes are on the crystal's structure and ground state.", "The gap in r²SCAN is typically 20 to 30% too narrow, by our tests."], "caution": "Some of these results are doubtful; see the notes after them.", "structure": {"cell": {"a": 5.895, "b": 5.953, "c": 8.118, "alpha": 68.66, "beta": 70.26, "gamma": 72.78}, "sites": [["Ru", "2i", 0.2232, 0.3664, 0.0437], ["Ru", "2i", 0.2726, 0.0699, 0.6278], ["P", "2i", 0.1604, 0.7815, 0.3424], ["P", "2i", 0.1774, 0.6619, 0.7658], ["P", "2i", 0.1825, 0.0519, 0.9409], ["P", "2i", 0.3068, 0.4713, 0.5521], ["P", "2i", 0.3297, 0.0814, 0.3195], ["P", "2i", 0.3476, 0.6832, 0.0855]], "relaxed_in": "r²SCAN", "starting_structure": "a calculated one from the Materials Project", "slab": {"atoms": 48, "thickness_A": 16.3, "surface_cell": {"a": 5.9, "b": 8.12, "gamma": 109.7}}}, "values": {"mean_surface_energy_J_per_m2": 1.74, "ionisation_energy_eV": null, "electron_affinity_eV": null, "mean_tensile_surface_stress_averaged_over_directions_N_per_m": 0.3, "outer_atoms_move_out_from_slab_middle_A": [{"P": -0.3}, {"P": -0.65}]}, "ground_state": {"method": "r²SCAN", "program": "dft", "energy_above_hull_meV_per_atom": 0, "magnetic_order": "none"}, "notes_on_the_results": {"notes": ["Once relaxed, the slab seems to have an electric field inside, which tilts its levels from one face to the other. So its levels are unreliable, and aren't given as values.", "Relaxing forms new P–P bonds of 2.25 Å in place of severed ones.", "The slab has no gap, because its faces have states of their own or charge passes between them. Moments or a larger reconstruction could open a gap and lower the energy.", "Another cut of this face, which the learned potential puts about as low or lower, wasn't calculated to the end or failed a check."]}, "run_times": {"this_property": ["The learned potential PET-OMat, first guess at the structure, which DFT may not use (16 atoms): 11 s on 4 vCPUs (AMD EPYC).", "The learned potential PET-OMat, screening and relaxations of candidate slabs, 3 runs (at most 128 atoms): from 77 s (1 face) to 9.9 min (15 faces) on 16 vCPUs (AMD EPYC), summing to 13 min.", "r²SCAN relaxation in a fixed cell, 8 runs (cell with vacuum): from 13 s (32 atoms, 6 k-points, 5 steps) to 1.7 min (48 atoms, 35 k-points, 7 steps) on 16 vCPUs (AMD EPYC), summing to 6.1 min.", "r²SCAN single point, 24 runs: from 9 s (32 atoms, 32 k-points) to 6.0 min (96 atoms, 50 k-points, cell with vacuum) on 16 vCPUs (AMD EPYC), summing to 29 min.", "r²SCAN single point, 3 runs: from 12 s (16 atoms, 4×4×4 k-mesh) to 21 s (32 atoms, 9 k-points, cell with vacuum) on 4 vCPUs (AMD EPYC), summing to 45 s.", "HSE06 single point with band energies (16 atoms, 75 k-points, bands at 5 k-points): 38 s on 16 vCPUs (AMD EPYC).", "r²SCAN single point with band energies, 2 runs (16 atoms, bands at 1 k-point): 10 s (36 k-points) and 15 s (75 k-points) on 4 vCPUs (AMD EPYC).", "r²SCAN single point with band energies (48 atoms, 25 k-points, bands at 38 k-points, cell with vacuum): 57 s on 16 vCPUs (AMD EPYC).", "HSE06 single point, 3 runs (32 atoms, cell with vacuum): from 6.5 min (9 k-points) to 20 min (12 k-points) on 16 vCPUs (AMD EPYC), summing to 37 min.", "Together these used 23 vCPU-hours.", "These runs were for 6 cuts of its faces together."]}}